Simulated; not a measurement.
{"step": "CH3NCH2* → CH3NCH* + H*", "face": "δ-Ni₂Si(100)", "about": "Part of a network of reactions for the thermal atomic layer deposition of Ni2Si on itself. The slab was cut from the crystal at rev-vdW-DF2's lattice (a = 5.016, b = 3.715, c = 7.040 Å), and is 6.9 Å thick, with its lowest 44% of atoms held and Ni outermost. In rev-vdW-DF2 it had the lowest surface energy, by only 1 to 3%, of 57 endings of 9 low-index faces that aren't polar, each in its smallest cell, at chemical potentials midway between those of the film's equilibria with its two neighbouring solids. In rev-vdW-DF2's tests of this slab with Cl, CO and an adatom, a finer k-mesh than the energies' moved an energy of adsorption by up to 0.007 eV (0.5%), a wider cell (where the site was the same) by 0.009 eV (0.7%), and more held layers by 0.07 eV (5.0%), where the percentages are of those energies' mean size. The film is taken to be this form of the crystal, though it may grow in another, or be amorphous.", "method": "Plane-wave PAW DFT in our DFT code. rev-vdW-DF2 made the structures and vibrations, from starts that learned potentials proposed, and r²SCAN+rVV10, optB88-vdW and RPBE are single points on those structures. optB88-vdW is close kin to rev-vdW-DF2, so their agreement shows little, and RPBE has no dispersion, so it binds large fragments too weakly. A star marks what is adsorbed. Each fragment is alone in its cell on a clean face, where a film that grows is crowded and rough. Energies are electronic, with no zero-point energy unless they say so. The slab is Ni48Si24, with its lowest 32 atoms held, in a cell of 1.05 nm² by 25 Å, with a dipole correction. Its k-mesh is 2×2 shifted for structures and 3×3 for energies, which are extrapolated from a Gaussian smearing of 0.2 eV. Each energy had a search for lower electronic states. rev-vdW-DF2's also tested for a magnet, and the other methods have spin only where it found one. Wavenumbers are with the slab held still, so by the reduced mass the stretch of a bond to one of its atoms is too low, by up to about half where that atom is much the lighter. Reactants and products are each at their lowest found, and apart, from runs that aren't among those timed here. Free molecules and solids were relaxed in rev-vdW-DF2 too, in cells and meshes of their own, and each method has one cutoff for them and the slab. Atoms count as bonded within 1.22 times the sum of their covalent radii plus 0.1 Å, and hollows of different stacking aren't told apart.", "search": "The learned potential PET-MAD began 18 scans and 40 guesses with the bonds half made, and refined the lowest, which it also tried at 24 other places. Another learned potential climbed from 32 copies of the lowest tops. DFT tried 2 of the lowest paths, and a lower one may exist. Moves between sites and conformers are taken to be faster than the step. One calculator jumped between all these structures, which is the likely cause of any warning on its trajectory's energy.", "known_errors": ["Against 15 barriers of small molecules on Ru, Rh, Ir and NiAl, derived from measurements (three are those of functionals that match molecular beams, one of them RPBE), the mean absolute error was 0.41 eV (46% of the mean size) in rev-vdW-DF2, 0.50 (55%) in r²SCAN+rVV10, 0.35 (39%) in optB88-vdW and 0.16 (18%) in RPBE. On average rev-vdW-DF2 put the 7 from the gas 0.56 eV (77%) too low, the 5 splittings on the surface 0.29 eV (31%) too low and the 3 recombinations 0.28 eV (22%) too high. In rev-vdW-DF2, 29 differences between them of over 0.2 eV (0.87 on average) were 58% off, and 86% had the right sign. So rev-vdW-DF2 missed our pass mark (0.2 eV and 25%, with differences under 50% off and 85% right in sign). RPBE met it. Trends between faces are barely tested. No measured case had a halogen, a precursor or a large ligand, or was on Mo or a silicide.", "A random 162 steps were searched again on PET-MAD alone, about three times as hard and from another seed. In rev-vdW-DF2 its top was over 0.1 eV lower (about 14% of a typical barrier) in 24, and that much higher in 11. Only 10 of the lower ones were converged saddles that lead to the products, and those were at most 0.5 eV lower.", "As a test of the program alone, VASP made r²SCAN+rVV10 single points on the same structures for 1099 steps of smaller fragments without spin. Its barriers differed from our DFT code's by a mean 0.004 eV (0.6% of their mean size), and by at most 0.03."], "outcome": "The top is a saddle that was converged on DFT's forces, with a negative curvature along its mode. DFT relaxations from its two sides gave the structures before and after it. Those could stop at 0.05 eV/Å, so either may be a shelf and no true minimum.", "top_above_the_reactants_eV": {"rev-vdW-DF2": 0.39, "r²SCAN+rVV10": 0.33, "optB88-vdW": 0.52, "RPBE": 0.55, "range": "0.22 eV, 49% of their mean size (0.19 eV without RPBE)"}, "top_above_the_free_molecule_eV": {"rev-vdW-DF2": -1.1, "r²SCAN+rVV10": -1.33, "optB88-vdW": -1.0, "RPBE": -0.28, "range": "1.05 eV, 113% of their mean size (0.33 eV without RPBE)", "signs": "agree"}, "reaction_energy_eV": {"rev-vdW-DF2": -0.01, "r²SCAN+rVV10": -0.08, "optB88-vdW": 0.08, "RPBE": 0.12, "range": "0.20 eV, of values near zero (0.16 eV without RPBE)", "signs": "differ"}, "rates": {"about": "By transition-state theory, at kT/h over the highest in free energy of the top and the two sides, with no tunnelling, diffusion or count of equivalent paths. Where two fragments meet, a constant is per site, and is to be multiplied by both coverages. The adsorbate's atoms vibrate harmonically on a rigid slab, with imaginary modes and those under 50 cm⁻¹ raised to that, which understates the entropy of what is loosely bound.", "°C": [200, 300, 400], "forward": {"rev-vdW-DF2_zero_point_change_to_the_top_eV": -0.16, "rev-vdW-DF2_prefactor_over_the_top_at_300_°C_per_s": "8.8e+11", "log10_rate_constant_per_s": {"rev-vdW-DF2": [9.4, 9.8, 10.2], "r²SCAN+rVV10": [10.0, 10.4, 10.6], "optB88-vdW": [8.0, 8.7, 9.2], "RPBE": [7.8, 8.5, 9.1], "range": [2.2, 1.9, 1.5], "range_without_RPBE": [2.0, 1.7, 1.4]}}, "backward": {"rev-vdW-DF2_zero_point_change_to_the_top_eV": -0.01, "rev-vdW-DF2_prefactor_over_the_top_at_300_°C_per_s": "5.1e+12", "log10_rate_constant_per_s": {"rev-vdW-DF2": [8.4, 9.2, 9.7], "r²SCAN+rVV10": [8.3, 9.1, 9.7], "optB88-vdW": [8.0, 8.9, 9.5], "RPBE": [8.2, 9.0, 9.6], "range": [0.4, 0.3, 0.2], "range_without_RPBE": [0.4, 0.3, 0.2]}}, "from_the_gas": {"about": "Of an ideal gas that is trapped at every collision, and then either leaves or takes this step, on 15 sites a nm².", "collisions_per_site_and_s_at_10_Pa": [12000.0, 11000.0, 10000.0], "log10_chance_per_collision": {"rev-vdW-DF2": [0.0, 0.0, 0.0], "r²SCAN+rVV10": [0.0, 0.0, 0.0], "optB88-vdW": [0.0, 0.0, 0.0], "RPBE": [-1.0, -1.5, -1.9], "range": [1.0, 1.5, 1.9], "range_without_RPBE": [0.0, 0.0, 0.0]}}}, "in_rev-vdW-DF2": {"apart": {"CH3NCH2*": "N to 1 Ni", "CH3NCH*": "C to 1 Ni; N to 1 Ni", "H*": "H to 2 Ni"}, "along_the_path": {"before": {"eV_against_the_top_on_the_structures_mesh": -0.25, "parting_C1–H2_Å": 1.15, "bonded": "C to 1 Ni; H to 1 Ni; N to 1 Ni"}, "top": {"eV_against_the_top_on_the_structures_mesh": 0.0, "parting_C1–H2_Å": 1.54, "bonded": "C to 1 Ni; H to 1 Ni; N to 1 Ni"}, "after": {"eV_against_the_top_on_the_structures_mesh": -0.36, "parting_C1–H2_Å": 2.45, "bonded": "C to 1 Ni; H to 2 Ni; N to 1 Ni"}}, "at_the_top": {"bonds_to_the_slab_Å": {"C1–Ni(s)": [1.92], "H2–Ni(s)": [1.54], "N4–Ni(s)": [1.93]}, "own_bonds_Å": {"C1–H3": 1.1, "C1–N4": 1.3, "N4–C5": 1.46, "C5–H6": 1.1, "C5–H7": 1.1, "C5–H8": 1.1}, "bader_charge_e": -0.27, "bader_charges_e": {"C1": 0.46, "H2": -0.04, "H3": 0.04, "N4": -1.11, "C5": 0.32, "H6": 0.03, "H7": 0.03, "H8": 0.01}, "work_function_eV": {"clean": 4.95, "with_it": 4.26}, "d_band_centre_of_the_bonded_atoms_when_clean_eV": -1.33, "largest_move_of_a_slab_atom_Å": 0.44, "wavenumbers_cm-1": "833i 66 148 178 218 274 340 364 592 691 876 974 1087 1100 1249 1372 1418 1433 1482 1694 2913 2921 2993 2996", "structure_Å": "C1 0.00 0.00 1.67; H2 0.45 1.34 1.05; H3 -0.50 0.20 2.64; N4 0.93 -0.91 1.67; C5 1.25 -1.64 2.90; H6 1.08 -2.71 2.74; H7 2.31 -1.49 3.15; H8 0.62 -1.29 3.74; Ni(s) -0.66 0.86 0.09; Ni(s) 1.80 -1.48 0.05"}}, "notes": ["No barrier was sought between the gas and its adsorbed state."], "run_times": ["a search for a fragment's poses with the learned potential PET-MAD (80 atoms): 356 s on 16 vCPUs (AMD EPYC).", "a search for a step's saddles with the learned potential PET-MAD (80 atoms): 927 s on 16 vCPUs (Intel Xeon).", "rev-vdW-DF2 search for a saddle and its ends in our DFT code, with the learned potential PET-MAD choosing the steps (80 atoms): 456 s on 16 vCPUs (AMD EPYC).", "rev-vdW-DF2 relaxation of a slab in our DFT code (72 atoms): 23 s on 16 vCPUs (AMD EPYC).", "rev-vdW-DF2 single point on a slab in our DFT code, with a search for lower electronic states, 3 runs (72 to 80 atoms): 17 to 788 s each on 16 vCPUs (AMD EPYC, Intel Xeon).", "r²SCAN+rVV10 single point on a slab in our DFT code, with a search for lower electronic states, 2 runs (72 to 80 atoms): 100 to 747 s each on 16 vCPUs (AMD EPYC, Intel Xeon).", "optB88-vdW single point on a slab in our DFT code, with a search for lower electronic states, 2 runs (72 to 80 atoms): 37 to 137 s each on 16 vCPUs (AMD EPYC, Intel Xeon).", "RPBE single point on a slab in our DFT code, with a search for lower electronic states, 2 runs (72 to 80 atoms): 30 to 54 s each on 16 vCPUs (AMD EPYC, Intel Xeon).", "searches for saddles and their ends with a learned potential, and not DFT (80 atoms): 9 s on one shared H100.", "rev-vdW-DF2 force constants of an adsorbate by finite differences in our DFT code, 2 runs (80 atoms): 380 to 445 s each on 16 vCPUs (AMD EPYC)."]}